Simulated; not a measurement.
{"formula": "Bi2Mg4O9", "space_group": "P-3c1", "property": "effective masses", "method": {"name": "r²SCAN without spin–orbit coupling or phonons, as the bare bands' conductivity masses, averaged over each edge's carriers at 300 K", "program": "The DFT code and BoltzTraP2 26.3.1", "known_error": "We have no test on bands as narrow as its holes', whose masses depend strongly on the functional, and whose real carriers often hop as small polarons, while in our tests the electrons' masses of 12 semiconductors were 8% off HSE06's."}, "notes": ["A carrier's mass is the harmonic mean over directions.", "The distance to the next band is the least at one k-point, among the states within 0.1 eV of the edge.", "Spin–orbit coupling on its heavy atoms can change the masses markedly.", "The remaining notes are on the crystal's structure and ground state.", "The gap in r²SCAN is typically 20 to 30% too narrow, by our tests."], "caution": "Some of these results are doubtful; see the notes after them.", "values": {"electron_mass_mₑ": 0.35, "electron_masses_by_direction_mₑ": {"in the ab plane": 0.35, "along c": 0.35}, "electron_density_of_states_mass_mₑ": 0.33, "effective_density_of_conduction_states_at_300_K_per_cm3": 4.8e+18, "conduction_bottom_at": "Γ", "distance_to_the_next_conduction_band_eV": 0.67, "hole_mass_mₑ": 4.6, "hole_masses_by_direction_mₑ": {"in the ab plane": 7.1, "along c": 2.8}, "hole_density_of_states_mass_mₑ": 10, "effective_density_of_valence_states_at_300_K_per_cm3": 8.1e+20, "valence_top_at": "M", "distance_to_the_next_valence_band_eV": 0.0}, "structure": {"cell": {"a": 5.287, "c": 14.23}, "sites": [["Bi", "4c", 0, 0, 0.1406], ["Mg", "4d", "1/3", "2/3", 0.0166], ["Mg", "4d", "1/3", "2/3", 0.3124], ["O", "6f", 0.2966, 0, 0.25], ["O", "12g", 0.0298, 0.3704, 0.9163]], "relaxed_in": "r²SCAN", "starting_structure": "a calculated one from the Alexandria database"}, "ground_state": {"method": "r²SCAN", "program": "dft", "energy_above_hull_meV_per_atom": 0, "magnetic_order": "none"}, "notes_on_the_results": {"notes": ["HSE06 puts the valence top at Γ, so the holes' masses may differ from these."]}, "run_times": {"this_property": ["r²SCAN single point with band energies, 6 runs (30 atoms, 36 k-points): from 11 s (bands at 25 k-points) to 41 s (bands at 320 k-points) on 16 vCPUs (AMD EPYC), summing to 2.3 min.", "BoltzTraP2, band interpolation and Boltzmann transport (30 atoms, 15 bands, 550 irreducible k-points): 25 s on 4 vCPUs (AMD EPYC).", "Together these used 39 vCPU-minutes."]}}